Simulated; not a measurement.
{"formula": "TiNbSbO6", "space_group": "P-1", "property": "Seebeck coefficient against doping and temperature", "of": {"carriers": "holes"}, "method": {"name": "Boltzmann equation at a constant relaxation time, on r²SCAN's bands with spin–orbit coupling", "program": "The DFT code and BoltzTraP2 26.3.1", "known_error": "In our only tests with gaps over 1 eV in r²SCAN, on three oxides and TiCoSb, whose gaps reach 2.2 eV, it fell short of all 14 measured coefficients, typically by a third. Our checks add no k-points between the lines that a note describes, so a value can occasionally be off by several times what they show, above all where many bands cross near an edge, as in a supercell."}, "notes": ["Each mass is that of one parabolic band with as many holes and the same conductivity or Seebeck coefficient.", "The values without an axis are for grains of all orientations side by side. In so low a symmetry the axes are the conductivity's principal ones, which are found anew at each doping and temperature.", "While one sign of carrier conducts, the coefficient depends on how the relaxation time changes with energy, and not on its length. The second set of values has scattering in proportion to the density of states, which in doped crystals missed measurements by more, nearly always falling short, and sometimes had the wrong sign.", "The highest power factor is sought among the dopings of 10¹⁷ to 10²¹ per cm³ that give the coefficient the carriers' own sign, and leave the Fermi level within 0.5 eV of the gap.", "Doping only moves the Fermi level in the static crystal's bands, which is crude at 10²¹ per cm³. Phonon drag and polarons are left out, and whether the crystal can be so doped or so heated isn't calculated.", "The remaining notes are on the crystal's structure and ground state.", "The gap in r²SCAN is typically 20 to 30% too narrow, by our tests."], "structure": {"cell": {"a": 4.847, "b": 5.523, "c": 8.641, "alpha": 91.48, "beta": 106.28, "gamma": 90.81}, "sites": [["Ti", "2i", 0.0691, 0.3227, 0.152], ["Nb", "2i", 0.4107, 0.1816, 0.848], ["Sb", "2i", 0.3011, 0.7439, 0.5014], ["O", "2i", 0.0952, 0.9237, 0.7768], ["O", "2i", 0.1754, 0.4317, 0.7751], ["O", "2i", 0.2211, 0.6531, 0.0603], ["O", "2i", 0.3397, 0.1536, 0.0622], ["O", "2i", 0.3501, 0.4164, 0.3616], ["O", "2i", 0.4852, 0.0853, 0.6358]], "relaxed_in": "r²SCAN", "starting_structure": "a calculated one from the Materials Project"}, "values": {"net_doping_per_cm3": [1e+18, 1e+19, 1e+20, 1e+21], "seebeck_coefficient_microvolt_per_K": {"300 K": [593, 395, 203, 55], "600 K": [674, 476, 280, 103], "900 K": [721, 523, 326, 138]}, "seebeck_coefficient_with_scattering_by_density_of_states_microvolt_per_K": {"300 K": [554, 356, 163, 7], "600 K": [626, 427, 231, 50], "900 K": [674, 475, 278, 93]}, "seebeck_coefficient_by_axis_microvolt_per_K": {"best conducting": {"300 K": [589, 392, 199, 52], "600 K": [669, 470, 274, 97], "900 K": [714, 515, 318, 131]}, "second": {"300 K": [603, 406, 213, 70], "600 K": [698, 500, 304, 128], "900 K": [749, 550, 353, 160]}, "third": {"300 K": [621, 423, 226, 54], "600 K": [686, 488, 290, 99], "900 K": [733, 535, 338, 151]}}, "conductivity_over_relaxation_time_1e18_per_ohm_m_s": {"300 K": [0.022, 0.22, 2.1, 15], "600 K": [0.017, 0.17, 1.6, 12], "900 K": [0.013, 0.13, 1.2, 9.9]}, "conductivity_over_relaxation_time_by_axis_1e18_per_ohm_m_s": {"best conducting": {"300 K": [0.053, 0.53, 5.1, 35], "600 K": [0.039, 0.39, 3.8, 27], "900 K": [0.029, 0.29, 2.8, 22]}, "second": {"300 K": [0.0093, 0.093, 0.92, 7.8], "600 K": [0.0082, 0.082, 0.8, 6.8], "900 K": [0.007, 0.07, 0.69, 6.0]}, "third": {"300 K": [0.0037, 0.037, 0.39, 3.5], "600 K": [0.0034, 0.034, 0.33, 2.6], "900 K": [0.0026, 0.026, 0.26, 2.1]}}, "fermi_level_below_the_valence_band_top_eV": {"300 K": [-0.12, -0.06, 0.01, 0.13], "600 K": [-0.3, -0.18, -0.05, 0.11], "900 K": [-0.5, -0.32, -0.14, 0.07]}, "conductivity_mass_in_electron_masses": {"300 K": [1.3, 1.3, 1.3, 1.8], "600 K": [1.7, 1.7, 1.7, 2.3], "900 K": [2.2, 2.2, 2.3, 2.8]}, "seebeck_mass_in_electron_masses": {"300 K": [2.2, 2.2, 2.1, 1.9], "600 K": [2.0, 2.0, 2.0, 1.9], "900 K": [1.9, 1.9, 1.9, 1.8]}, "highest_power_factor_over_relaxation_time_1e10_W_per_m_K2_s": {"300 K": 9.2, "600 K": 17, "900 K": 21}, "doping_at_that_power_factor_per_cm3": {"300 K": 2e+20, "600 K": 4e+20, "900 K": 5e+20}, "seebeck_coefficient_at_that_power_factor_microvolt_per_K": {"300 K": 156, "600 K": 175, "900 K": 186}, "gap_of_these_bands_eV": 2.59}, "ground_state": {"method": "r²SCAN", "program": "dft", "energy_above_hull_meV_per_atom": 7, "magnetic_order": "none"}, "notes_on_the_results": {"notes": ["The bands have a gap of 2.59 eV, against a gap of 2.59 eV without spin–orbit coupling.", "Within 0.3 eV of their top, the valence bands have maxima at the zone-boundary point k = (0, 0, 0.5) (one valley). Here k is in the reciprocal axes of the conventional cell. Valleys with a barrier of under 15 meV between them count as one. Where two bands cross, the interpolation can make the crossing look like a valley.", "The sums count the calculated bands' states within 1.2 eV of the band edges, with BoltzTraP2's limit on the Fermi function's argument (fd._FD_XMAX) set to 60. For the second set, our script finds the mean squared velocity at each energy in bins of 0.005 meV, on up to eight randomly shifted k-meshes.", "BoltzTraP2 interpolated the bands from 1,864 k-points that symmetry leaves distinct, and misses further points near the edges by about 1 meV. The crystal's lattice planes lie up to 8.3 Å apart, so each k-point near a band edge was put on a line of 12 across the zone, at right angles to those planes. As a check, the sums were repeated with lines of half as many, and with a Fourier series that is smoother from one line to the next, each time with other random shifts. That changes the given tables of Seebeck coefficients and conductivities by 1% or less, with a coefficient's size taken as at least 86 μV/K and at most 500."]}, "run_times": {"this_property": ["r²SCAN+SOC single point with band energies, 4 runs (18 atoms, 48 k-points): from 44 s (bands at 170 k-points) to 2.2 min (bands at 149 k-points) on 16 vCPUs, summing to 5.5 min.", "r²SCAN+SOC single point with band energies, 6 runs (18 atoms, 48 k-points): from 82 s to 3.4 min (both of those: bands at 222 k-points) on 16 vCPUs (Intel Xeon), summing to 14 min.", "BoltzTraP2, band interpolation and Boltzmann transport, 3 runs (18 atoms, 14 bands): from 50 s (1,309 irreducible k-points) to 66 s (1,864 irreducible k-points) on 4 vCPUs (AMD EPYC), summing to 2.9 min.", "BoltzTraP2, band interpolation and search for valleys (18 atoms, 14 bands, 539 irreducible k-points): 5 s on 4 vCPUs (AMD EPYC).", "Together these used 5.3 vCPU-hours."]}}